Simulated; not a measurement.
{"formula": "Cu2MgSiS4", "space_group": "Pmn2_1", "property": "quasiparticle band gap", "method": {"name": "G₀W₀ from r²SCAN with the DFT code's correction for the incomplete basis, without phonons or spin–orbit coupling, but for the values that name the coupling", "program": "The DFT code, with the basis correction from", "known_error": "In our tests on 40 compounds of Cu, G₀W₀ from r²SCAN with the basis correction and the self-energy's diagonal alone missed 26 measured band gaps by 0.3 eV on average (by 14% in the median) and by 0.8 at worst, and was too wide in 6 and too narrow in 20. It lay from 0.19 eV below to 0.78 eV above the 14 measured optical gaps, which excitons can lower, and differed from them by 7% in the median. Spin–orbit coupling was included in those tests."}, "notes": ["For the gap with spin–orbit coupling, each band edge is moved as the coupling moves it in r²SCAN.", "Excitons absorb light below this gap: by some tens of meV in a covalent semiconductor, by up to several tenths of an eV in an oxide, and by 1 to 4 eV where molecular ions or separate groups, such as NO₂⁻ or VO₄³⁻, hold them."], "values": {"band_gap_eV": 3.23, "gap_type": "direct", "valence_top_at": "Γ", "conduction_bottom_at": "Γ", "least_direct_gap_eV": 3.23, "numerical_error_eV": 0.25, "quasiparticle_weight_at_valence_top": 0.72, "quasiparticle_weight_at_conduction_bottom": 0.8, "gap_between_the_same_states_in_r²SCAN_eV": 2.22, "gap_between_the_same_states_with_bare_exchange_eV": 12.0, "band_gap_with_spin_orbit_eV": 3.22, "least_direct_gap_with_spin_orbit_eV": 3.22}, "measured": ["Measured: band gap 3.2 eV (orthorhombic).", "Measured: band gap 3.2 eV (powder, UV/Vis/NIR diffuse reflectance)."], "structure": {"cell": {"a": 7.543, "b": 6.405, "c": 6.17}, "sites": [["Cu", "4b", 0.2479, 0.1767, 0], ["Mg", "2a", 0, 0.3438, 0.4894], ["Si", "2a", 0, 0.6782, 0.9919], ["S", "2a", 0, 0.3589, 0.8887], ["S", "2a", 0, 0.6953, 0.3389], ["S", "4b", 0.2284, 0.8381, 0.8691]], "relaxed_in": "r²SCAN", "starting_structure": "a measured one from the Crystallography Open Database"}, "ground_state": {"method": "r²SCAN", "program": "dft", "energy_above_hull_meV_per_atom": 2, "band_gap_eV": 2.22, "magnetic_order": "none"}, "notes_on_the_results": {"notes": ["On 16 k-points, with the screening and the empty bands cut off at 100 eV, G₀W₀'s gap is an unconverged 2.70 eV between the final edge states. Extrapolating the mesh, from 8 and 16 points, changes that by +0.02 eV. The DFT code's own correction for the incomplete basis, taken from two further runs on that finer mesh, one without it and one with it and with the program's own choice of bands and screening cutoff, changes it by +0.51 eV. The numerical error is about ±0.25 eV, mostly from the basis. The basis's share of that error isn't measured for this crystal, but is taken as 40% of the correction, and at least 0.25 eV.", "The compact d levels of Cu converge very slowly with the basis in GW, so where they form a band edge, the gap rests on the DFT code's correction for that basis, and may be off by a few tenths of an eV.", "Spin–orbit coupling changes r²SCAN's gap by under 0.02 eV.", "As is usual, this G₀W₀ takes only the self-energy's diagonal, and linearises the quasiparticle equation. The weights Z are from the runs without the basis correction.", "The DFT code gives the quasiparticle levels and their correction for the basis, and our own scripts extrapolate them in k-points and interpolate them onto a denser mesh of k-points."]}, "run_times": {"this_property": ["G₀W₀@r²SCAN quasiparticle energies with their ground state (16 atoms, 8 k-points, 753 bands, 100 eV screening cutoff): 11 min on 4 vCPUs (Intel Xeon).", "G₀W₀@r²SCAN quasiparticle energies with their ground state (16 atoms, 16 k-points, 753 bands, 100 eV screening cutoff): 5.4 min on 16 vCPUs (AMD EPYC).", "r²SCAN single point with band energies, 2 runs (16 atoms, 36 k-points): 10 s (bands at 1 k-point) and 33 s (bands at 2 k-points) on 4 vCPUs.", "G₀W₀@r²SCAN quasiparticle energies without the basis correction, with their ground state (16 atoms, 16 k-points, 753 bands, 100 eV screening cutoff): 71 s on 4 vCPUs (Intel Xeon).", "G₀W₀@r²SCAN quasiparticle energies with the basis correction, with their ground state (16 atoms, 16 k-points, 470 bands, 101 eV screening cutoff): 60 s on 4 vCPUs (Intel Xeon).", "r²SCAN+SOC single point with band energies (16 atoms, 36 k-points, with a search for the band edges): 4.6 min on 16 vCPUs (Intel Xeon).", "Together these used 3.5 vCPU-hours."]}}